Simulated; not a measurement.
{"material": "amorphous SiO₂/largely crystalline HfO₂ with an oxide layer of Y, at 10.9×10¹⁴ cations/cm²", "family": "thinner and thicker dipole layers between amorphous silica and largely crystalline hafnia", "design": {"dopant": "Y", "codopant": null, "share": 50, "cations": 12}, "added_cations_1e14_per_cm2": {"Y": 10.88}, "method": "Learned potentials made this structure. NEP89 quenched the two films, and PET-MAD relaxed them, and then, with every mass set to 25 u, melted the middle of the stack at 5000 K, held it at 3200 K for 4.5 ps, cooled it to 1400 K in 9 ps and then to 100 K, and relaxed it. r²SCAN at 500 eV (PAW, Γ point, dipole correction) then relaxed it for up to 12 steps, towards 0.12 eV/Å. Atoms tagged 0 stayed where the potentials put them, and those tagged 2 moved as one body. The undoped stacks' and crystalline oxides' values were calculated beforehand in the DFT code, with the same PAW files. A threshold shift is the vacuum step of a blank, which is the same stack with a layer of HfO₂, less this stack's. The blank's layer has as many cations as this one. What HSE06 adds to the blank is taken from a blank with eight. No cell was tested for whether bonds still join the silica to the hafnia.", "check_against_measurements": "At this dose the method failed its check. With La, Al and Y, mean shifts from the blank were 0.37 V off, where predicting no shift gives 0.29, though the three came out in the measured order. From the stack with no layer, which wasn't the check's zero, they were 0.20 V off. The measured values were interpolated or scaled from other doses, and the other elements and quantities are unchecked at this one. Measured with Y alone, in other stacks: −0.14 V for 0.1 nm of its oxide, and −0.22 V for 0.7 nm (Zheng et al., IEEE Transactions on Electron Devices, 2022).", "limits": "There is no silicon channel, gate metal or fixed charge, and the layer was put at the interface by hand. The potentials have no explicit long-range electrostatics. PET-MAD's energies favour large dipoles more than r²SCAN's do, so it probably exaggerates differences between layers. The slab's free faces can set its gap. The melt's height is fixed by an assumed volume for each oxide, which the added thickness mostly repeats.", "note": "This is one small glass. Its step scatters from glass to glass by 0.6 to 1.2 V, depending on the layer, so only the mean of many is a prediction. A state's shares are as the DFT code divides it among the atoms, and another division would give other shares.", "zero_of_the_shifts": "The blank only adds HfO₂ to HfO₂, which should shift nothing, yet its vacuum step lies 0.41 ± 0.05 V from that of the stack with no layer, for an unknown cause. So the zero of these shifts is unsure by about that much, and those from the blank were mostly more negative than the measured ones.", "threshold_shift_of_all_cells_V": {"mean": -0.667, "standard_error": 0.079, "cells": 128, "mean_from_the_stack_with_no_layer": -0.257}, "r2SCAN": {"vacuum_step_hafnia_less_silica_eV": -0.361, "slab_gap_eV": 3.892, "highest_filled_state_shares": {"Si": 0.0, "O": 0.94, "Hf": 0.02, "Y": 0.04}, "lowest_empty_state_shares": {"Si": 0.17, "O": 0.66, "Hf": 0.0, "Y": 0.17}, "threshold_shift_V": -1.092, "largest_force_left_eV_per_angstrom": 0.504, "dopants": {"Y": {"effective_coordination_number": 5.26, "oxygen_bond_angstrom": 2.274, "share_of_its_oxygens_on_Si": 0.47, "share_of_its_oxygens_on_Hf": 0.37}}, "Si_O_Si_bridges": 41, "oxygens_on_one_Si": 14, "O_O_bonds": 0}, "structure_from_the_learned_potentials": {"cell_angstrom": [10.5, 10.5, 31.0], "elements": "Si O O O O Si O Si O O O O O O O O Si O O O O Si Si O Si Si Si Si O O O O O O O O O Si O O O Si Si O O O Si O Si Si Si Si O O Si O O O O O O O Si Si O O Si Si O Si O O O O O O O Hf O O O O O O Hf Hf Hf Hf Hf Hf Hf O O Hf Hf Hf Hf Hf Hf Hf Hf Hf Hf O O O O O Hf O O O Hf O O Hf O O O O O O O O O O O O O Hf O O Hf O O O O O Hf O O O O O Y O O Y Y O O Y Y Y O Y O O O Y Y Y O O O O O Y O Y O O O O", "tags": "000001100110010111111111100010001000000110111110011101001001010011111110221112121112121112222121111112212212211121221112221222122211222211122112111111111111111111111111111111", "positions_angstrom": [[9.438, 1.567, 7.526], [3.667, 6.087, 7.685], [10.252, 8.343, 5.905], [7.912, 2.169, 7.678], [0.241, 3.894, 8.807], [8.498, 9.515, 11.778], [5.882, 0.454, 14.201], [0.986, 3.529, 7.433], [6.335, 0.138, 7.44], [8.105, 6.465, 16.524], [3.716, 2.51, 10.974], [3.45, 8.221, 9.208], [4.907, 9.695, 5.548], [1.365, 1.396, 11.315], [9.073, 8.654, 8.404], [5.397, 6.582, 9.686], [0.083, 4.998, 12.905], [6.01, 2.042, 12.053], [1.561, 5.864, 9.867], [0.749, 3.709, 13.605], [2.459, 1.771, 13.484], [5.26, 5.647, 10.982], [5.764, 0.511, 12.571], [0.888, 6.401, 13.122], [0.119, 5.205, 9.771], [6.342, 1.71, 7.795], [2.511, 9.424, 8.618], [1.383, 8.343, 6.108], [6.965, 10.128, 11.931], [2.467, 2.821, 7.556], [5.47, 8.047, 7.488], [5.261, 2.635, 6.979], [6.965, 4.078, 14.757], [9.355, 0.16, 6.745], [1.267, 4.969, 6.759], [10.402, 2.577, 6.67], [9.43, 6.233, 9.145], [3.481, 10.419, 5.96], [10.253, 1.352, 8.919], [1.686, 10.183, 9.735], [8.252, 8.263, 10.764], [2.72, 5.62, 6.438], [6.8, 0.008, 15.504], [10.199, 4.761, 11.323], [5.855, 1.871, 9.364], [4.169, 0.257, 12.106], [4.282, 6.197, 13.102], [7.583, 8.795, 6.16], [6.082, 9.27, 6.625], [5.332, 2.635, 10.691], [2.976, 1.474, 12.014], [9.425, 7.776, 9.71], [2.229, 6.995, 5.675], [9.628, 0.184, 11.159], [9.071, 9.065, 6.816], [2.196, 9.582, 5.39], [0.065, 1.318, 15.51], [1.453, 8.596, 7.714], [3.56, 4.339, 5.772], [5.82, 6.26, 12.416], [3.37, 10.364, 7.6], [0.258, 8.161, 10.502], [4.518, 7.212, 8.497], [3.714, 2.834, 6.459], [7.586, 9.093, 15.434], [8.765, 2.628, 13.337], [9.234, 1.866, 16.312], [8.469, 3.81, 14.374], [3.71, 5.64, 11.587], [0.412, 0.603, 10.197], [5.77, 4.186, 10.584], [3.457, 1.497, 5.529], [0.268, 9.863, 23.584], [3.773, 2.089, 23.792], [9.061, 5.972, 21.818], [4.048, 0.976, 19.54], [7.193, 8.863, 19.876], [7.272, 0.617, 25.173], [7.162, 1.215, 19.847], [7.267, 9.863, 23.586], [3.573, 2.015, 16.05], [5.5, 8.717, 21.891], [2.057, 3.481, 21.978], [5.519, 7.024, 25.604], [7.298, 4.908, 21.512], [3.771, 0.615, 25.171], [8.834, 2.578, 19.65], [7.35, 10.243, 21.33], [2.029, 7.386, 20.267], [2.02, 8.454, 24.068], [9.02, 3.207, 24.088], [9.018, 4.581, 25.557], [2.021, 1.767, 25.608], [9.094, 7.453, 20.356], [5.52, 8.454, 24.068], [0.348, 10.14, 21.526], [2.099, 2.133, 19.548], [5.476, 2.231, 20.33], [5.467, 7.416, 20.231], [3.689, 4.783, 21.531], [3.787, 10.082, 21.388], [7.269, 5.874, 25.183], [3.769, 5.874, 25.182], [5.506, 0.731, 21.709], [9.019, 7.023, 25.603], [5.518, 9.828, 25.535], [5.686, 7.075, 18.185], [2.018, 4.581, 25.557], [5.521, 3.206, 24.089], [0.45, 8.819, 20.02], [3.725, 6.159, 19.922], [1.998, 0.731, 21.219], [0.269, 5.873, 25.181], [5.105, 4.325, 17.119], [3.768, 4.614, 23.603], [0.271, 0.617, 25.171], [6.905, 3.707, 19.819], [9.265, 0.721, 21.007], [2.103, 8.728, 21.967], [0.269, 4.615, 23.602], [5.519, 4.582, 25.557], [7.27, 4.616, 23.602], [3.751, 8.703, 19.924], [0.27, 2.092, 23.793], [9.023, 9.826, 25.536], [2.018, 7.023, 25.602], [3.772, 3.528, 19.874], [3.77, 7.337, 23.786], [0.269, 7.337, 23.785], [9.02, 8.453, 24.068], [1.961, 5.952, 21.706], [7.382, 6.331, 19.965], [2.022, 3.206, 24.088], [9.021, 1.766, 25.61], [7.269, 7.337, 23.785], [7.272, 2.092, 23.794], [8.873, 3.454, 21.772], [5.498, 5.953, 21.667], [0.266, 4.642, 21.466], [5.523, 1.766, 25.61], [2.021, 9.828, 25.536], [0.194, 6.11, 19.93], [9.005, 8.798, 21.911], [3.765, 9.862, 23.583], [6.986, 5.143, 17.907], [1.791, 7.129, 18.213], [5.463, 3.435, 21.982], [1.672, 3.033, 15.747], [2.124, 7.204, 15.197], [9.002, 4.323, 18.503], [1.79, 5.277, 16.201], [3.699, 0.198, 17.255], [3.278, 5.093, 18.003], [0.768, 9.116, 17.667], [9.169, 9.155, 13.173], [7.26, 8.397, 17.582], [9.315, 7.892, 18.337], [9.149, 5.24, 13.778], [3.438, 7.55, 13.306], [8.888, 7.469, 14.634], [1.989, 7.278, 11.329], [10.297, 5.901, 17.574], [9.288, 1.611, 17.888], [7.851, 1.236, 15.71], [2.564, 9.075, 16.35], [9.268, 3.468, 15.83], [4.065, 5.196, 14.319], [5.03, 3.424, 15.195], [5.886, 10.298, 16.825], [0.058, 1.554, 13.246], [1.913, 3.372, 17.953], [1.714, 0.566, 18.318], [0.316, 3.013, 20.131], [0.111, 7.694, 15.858]]}, "structure_after_r2SCAN": {"cell_angstrom": [10.5, 10.5, 31.0], "elements": "Si O O O O Si O Si O O O O O O O O Si O O O O Si Si O Si Si Si Si O O O O O O O O O Si O O O Si Si O O O Si O Si Si Si Si O O Si O O O O O O O Si Si O O Si Si O Si O O O O O O O Hf O O O O O O Hf Hf Hf Hf Hf Hf Hf O O Hf Hf Hf Hf Hf Hf Hf Hf Hf Hf O O O O O Hf O O O Hf O O Hf O O O O O O O O O O O O O Hf O O Hf O O O O O Hf O O O O O Y O O Y Y O O Y Y Y O Y O O O Y Y Y O O O O O Y O Y O O O O", "tags": "000001100110010111111111100010001000000110111110011101001001010011111110221112121112121112222121111112212212211121221112221222122211222211122112111111111111111111111111111111", "positions_angstrom": [[9.438, 1.567, 7.526], [3.667, 6.087, 7.685], [10.252, 8.343, 5.905], [7.912, 2.169, 7.678], [0.241, 3.894, 8.807], [8.265, 9.581, 11.585], [5.401, 0.322, 13.842], [0.986, 3.529, 7.433], [6.335, 0.138, 7.44], [7.672, 6.343, 15.996], [3.586, 2.543, 10.448], [3.45, 8.221, 9.208], [4.907, 9.695, 5.548], [1.243, 1.36, 11.378], [9.073, 8.654, 8.404], [5.393, 6.624, 9.706], [-0.167, 4.737, 12.83], [5.716, 2.075, 11.939], [1.466, 5.803, 9.965], [0.372, 3.372, 13.516], [3.047, 2.351, 13.094], [5.21, 5.721, 11.023], [5.464, 0.493, 12.236], [0.649, 6.15, 12.98], [0.036, 5.146, 9.798], [6.342, 1.71, 7.795], [2.511, 9.424, 8.618], [1.383, 8.343, 6.108], [6.721, 10.174, 11.582], [2.467, 2.821, 7.556], [5.47, 8.047, 7.488], [5.261, 2.635, 6.979], [6.564, 3.869, 14.666], [9.355, 0.16, 6.745], [1.267, 4.969, 6.759], [10.402, 2.577, 6.67], [9.43, 6.233, 9.145], [3.481, 10.419, 5.96], [10.253, 1.352, 8.919], [1.672, 10.214, 9.705], [8.17, 8.193, 10.731], [2.72, 5.62, 6.438], [6.231, -0.212, 15.134], [9.986, 4.566, 11.231], [5.928, 1.915, 9.342], [3.925, 0.264, 11.651], [4.163, 6.288, 13.142], [7.583, 8.795, 6.16], [6.082, 9.27, 6.625], [5.221, 2.725, 10.536], [2.933, 1.652, 11.685], [9.398, 7.762, 9.701], [2.229, 6.995, 5.675], [9.476, 0.161, 10.976], [9.071, 9.065, 6.816], [2.196, 9.582, 5.39], [-0.488, 0.85, 15.316], [1.453, 8.596, 7.714], [3.56, 4.339, 5.772], [5.732, 6.378, 12.462], [3.37, 10.364, 7.6], [0.198, 8.205, 10.513], [4.518, 7.212, 8.497], [3.714, 2.834, 6.459], [6.954, 8.857, 14.924], [8.274, 2.433, 13.07], [8.7, 1.536, 16.042], [8.04, 3.603, 14.158], [3.666, 5.688, 11.605], [0.377, 0.581, 10.178], [5.706, 4.262, 10.596], [3.457, 1.497, 5.529], [-0.297, 9.93, 22.976], [3.207, 2.156, 23.185], [8.503, 6.042, 21.2], [3.445, 1.053, 19.129], [6.589, 8.876, 19.261], [6.706, 0.683, 24.565], [6.576, 1.222, 19.298], [6.702, 9.929, 22.978], [2.929, 1.984, 15.821], [4.92, 8.778, 21.263], [1.556, 3.525, 21.332], [4.954, 7.09, 24.996], [6.74, 4.982, 20.906], [3.205, 0.682, 24.564], [8.268, 2.565, 19.224], [6.739, 10.26, 20.755], [1.446, 7.477, 19.613], [1.454, 8.521, 23.461], [8.455, 3.274, 23.481], [8.452, 4.648, 24.95], [1.455, 1.833, 25.0], [8.509, 7.525, 19.739], [4.954, 8.52, 23.461], [-0.238, 10.209, 20.938], [1.579, 2.321, 19.23], [4.941, 2.3, 19.806], [4.894, 7.448, 19.619], [3.138, 4.894, 20.957], [3.223, 10.146, 20.807], [6.703, 5.94, 24.575], [3.204, 5.94, 24.575], [4.946, 0.8, 21.188], [8.453, 7.089, 24.996], [4.953, 9.894, 24.928], [5.021, 6.825, 17.551], [1.452, 4.648, 24.95], [4.955, 3.272, 23.482], [-0.099, 8.966, 19.367], [3.146, 6.27, 19.376], [1.414, 0.793, 20.734], [-0.296, 5.939, 24.574], [4.632, 3.967, 16.757], [3.202, 4.68, 22.996], [-0.295, 0.683, 24.564], [6.387, 3.735, 19.271], [8.636, 0.788, 20.574], [1.538, 8.77, 21.335], [-0.297, 4.681, 22.994], [4.954, 4.648, 24.949], [6.704, 4.682, 22.995], [3.205, 8.823, 19.248], [-0.296, 2.158, 23.185], [8.457, 9.893, 24.929], [1.453, 7.089, 24.994], [3.317, 3.626, 19.348], [3.204, 7.404, 23.179], [-0.297, 7.403, 23.177], [8.454, 8.519, 23.461], [1.372, 6.015, 21.083], [6.843, 6.383, 19.299], [1.456, 3.272, 23.481], [8.455, 1.832, 25.003], [6.704, 7.403, 23.178], [6.706, 2.158, 23.186], [8.276, 3.526, 21.225], [4.963, 6.05, 21.069], [-0.306, 4.74, 20.875], [4.957, 1.832, 25.003], [1.455, 9.895, 24.929], [-0.367, 6.222, 19.334], [8.437, 8.841, 21.299], [3.199, 9.928, 22.976], [6.509, 4.886, 17.202], [1.286, 7.218, 17.562], [4.942, 3.537, 21.406], [1.009, 2.903, 15.847], [1.685, 7.241, 15.087], [8.526, 4.209, 17.97], [1.294, 5.188, 15.776], [3.15, 0.177, 16.99], [2.979, 5.123, 17.471], [0.045, 9.412, 17.061], [8.862, 9.42, 13.056], [6.668, 8.143, 17.052], [8.762, 7.962, 17.738], [8.837, 4.995, 13.611], [3.232, 7.594, 13.276], [8.42, 7.347, 14.194], [1.848, 7.212, 11.408], [9.857, 5.905, 17.103], [8.801, 1.326, 17.608], [7.317, 0.959, 15.44], [1.906, 9.273, 15.944], [8.886, 3.108, 15.533], [3.946, 5.303, 14.35], [4.437, 3.166, 14.706], [5.291, 10.057, 16.418], [-0.512, 1.286, 13.125], [1.267, 3.74, 17.808], [1.13, 0.905, 17.791], [-0.294, 2.992, 19.737], [-0.395, 7.702, 15.369]]}, "run_times": ["melt and quench of 2 cells with the learned potential PET-MAD, 64 runs (174 atoms): 2,222 to 5,512 s each on 4 vCPUs (AMD EPYC, Intel Xeon).", "r²SCAN relaxation, 128 runs (174 atoms): 111 to 937 s each on 16 vCPUs (AMD EPYC, Intel Xeon).", "HSE06 single point, 4 runs (174 atoms): 446 to 554 s each on 16 vCPUs (AMD EPYC)."]}